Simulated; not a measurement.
{"series": "Guests making the same hops into vacancies of amorphous Ti₄₂Si₈N₅₀, in which only the guest changes", "guest": "Re", "host": "amorphous Ti₄₂Si₈N₅₀", "what": "One Re atom on a site of Ti, hopping into a vacancy of that site's element beside it. A real glass needn't diffuse by vacancies, which can close up, above all when it's warm.", "method": "Plane-wave PAW DFT in our DFT code, in neutral cells at the host's own lattice, with a Gaussian smearing of 0.1 eV and no vibrational terms. r²SCAN relaxed the atoms to about 0.025 eV/Å, and ran climbing-image elastic bands to 0.06, at the one k-point (¼, ¼, ¼) and without the program's default test that a top has only one unstable direction. Its energies are single points with a search for lower electronic states, on a shifted 2×2×2 mesh, with a smooth cutoff centred on 510 eV, and are extrapolated to no smearing. PBEsol and RPBE have the same structures, scaled to the host's volume in that functional, with no relaxation or search of their own, so a very low barrier can come out negative. They start from r²SCAN's state, or for a foreign guest from V to Ni afresh, with a moment on it.", "search": "The learned potential PET-MAD-S 1.6 tried 24 random vacancies, each with up to three of its nearest like atoms. 20 stayed open at both ends of a hop with a barrier, and each took its easiest such hop. r²SCAN ran 12 of them for the host's own atom, and these are among those that it confirmed. So they aren't a fair sample of all its sites, and probably favour that atom over a guest. A guest starts from that atom's band. The potential also relaxed three bowed paths for it, and r²SCAN ran the lowest that went another way, if that was about as low. Other neighbours' hops, and the vacancy's way back round the guest, weren't tried.", "definitions": "The substitution energy is that of exchanging a host atom for the guest, with both elements as reservoirs. It and the binding count from any lower state to which the host relaxed once its atom was put back (host_settled_by_eV). A vacancy's formation energy is against its own element too. The binding is positive where the guest makes the vacancy cheaper to form. The barrier is the path's top over its start. The activation over the host's own atom is the guest's barrier, less that atom's on the same hop and less the binding. An element's reference is its crystal, relaxed in each functional: hexagonal close-packed Re; hexagonal close-packed Ti. A rate is (kT/h) exp(−barrier/kT), with that prefactor assumed, for a guest that is already at the start. It ignores the hop back, and so is no rate of diffusion. Neighbours lie within 0.45 Å of the sum of the two covalent radii. Charges and volumes are Bader's, and are null where the program warned of unstable basins at or beside the guest, and for Be, whose charges proved erratic. Moments are Hirshfeld's, and in a host that is otherwise no magnet a small one on the cell alone may be an artefact. atoms_near lists those within 3.6 Å of the guest, by their x, y and z from it in Å. band is at the one k-point, and gives each image's distance of the guest from its start in Å, and its energy in eV. Of the other bands, an unfinished one was usually stopped as too high, so its top is no saddle, and one to no well ends under 0.05 eV below its top. band's_warnings are the program's own codes. estimated_change_at_a_relaxed_volume_eV comes from the pressures and the bulk modulus, and isn't included in any value.", "lab_check": "This sort of host hasn't been checked. In metallic glasses, changes between guests in the main method's mean activation over the host's own atom missed those in measured activation energies of diffusion by 105% of their size.", "known_errors": "Sites differ, and one guest's barriers in one host scatter by a median 60% of their mean. A missed path leaves a barrier too high. Twice as many bowed paths from another seed moved 48 barriers by a mean of 0.000 eV (0.0% of their mean size). Going from the one k-point to the mesh moved 1309 barriers of voids and vacancies by a mean of 0.05 eV (5% of their mean size), and a 3×3×3 mesh then moved 16 voids' barriers by a mean of 0.02 eV (1% of their mean size). VASP's r²SCAN, on the same structures, differed from 23 barriers by a mean of 0.005 eV (0.5% of their mean size). The test of a top's order left 13 voids' barriers unchanged, 12 of them in metallic glasses. Three more, in trial cells of nitrides, gave no comparison, as the repeat found a lower start. No larger cell was tried.", "the_host": {"cells": "3 periodic cells with no surface, chosen from four or five for a low energy and no strong Bragg peak, though so small a cell can be partly ordered or demixed. Learned potentials quenched them from the melt (NEP89, under 1 GPa, at about 100 and 400 K/ps; PET-MAD-S 1.6 at about 200 K/ps), with springs to keep hot anions from pairing. The learned PET-MAD-S 1.6 annealed each briefly and kept whichever of 560 or more local disturbances, swaps of unlike atoms among them, lowered it, and r²SCAN relaxed it to about zero stress. Such a glass can still settle further, and a deposited film can be more porous, less pure or crystalline.", "atoms_in_a_cell": {"N": 60, "Si": 10, "Ti": 50}, "in_r²SCAN_without_spin": {"density_g_cm3": 4.37, "one_cell's_rough_bulk_modulus_GPa": 180, "states_at_the_Fermi_level_per_eV_and_atom": 0.34, "mean_Bader_charges_e": {"N": -1.82, "Si": 1.97, "Ti": 1.79}}}, "over_the_hops": {"on_Ti_sites": {"substitution_energy_eV": {"count": 4, "mean": {"r²SCAN": 3.18, "PBEsol": 3.06, "RPBE": 3.03}, "r²SCAN's_range": [2.04, 3.87], "r²SCAN's_standard_error": 0.44, "methods'_agreement_beyond_0.05_eV": {"on_each_member's_sign": {"agree": 4, "disagree": 0}, "on_each_pair's_order": {"agree": 5, "disagree": 0, "too_close_to_tell": 1}}}, "binding_to_the_vacancy_eV": {"count": 3, "mean": {"r²SCAN": 0.3, "PBEsol": 0.31, "RPBE": 0.38}, "r²SCAN's_range": [-0.19, 0.79], "r²SCAN's_standard_error": 0.28, "methods'_agreement_beyond_0.05_eV": {"on_each_member's_sign": {"agree": 3, "disagree": 0}, "on_each_pair's_order": {"agree": 3, "disagree": 0}}}, "barrier_eV": {"count": 4, "mean": {"r²SCAN": 1.64, "PBEsol": 1.62, "RPBE": 1.52}, "r²SCAN's_range": [1.13, 2.74], "r²SCAN's_standard_error": 0.37, "methods'_agreement_beyond_0.05_eV": {"on_each_member's_sign": {"agree": 4, "disagree": 0}, "on_each_pair's_order": {"agree": 5, "disagree": 1}}}, "activation_over_the_host's_own_atom_eV": {"count": 3, "mean": {"r²SCAN": 0.41, "PBEsol": 0.42, "RPBE": 0.27}, "r²SCAN's_range": [-0.51, 2.2], "r²SCAN's_standard_error": 0.89, "methods'_agreement_beyond_0.05_eV": {"on_each_member's_sign": {"agree": 3, "disagree": 0}, "on_each_pair's_order": {"agree": 3, "disagree": 0}}}}}, "hops": [{"hop": 1, "cell": 1, "between_sites_of": "Ti", "barrier_eV": {"r²SCAN": 1.23, "PBEsol": 1.25, "RPBE": 1.14}, "end_over_start_eV": {"r²SCAN": -2.46, "PBEsol": -2.44, "RPBE": -2.28}, "substitution_energy_eV": {"r²SCAN": 3.87, "PBEsol": 3.7, "RPBE": 3.64}, "binding_to_the_vacancy_eV": {"r²SCAN": 0.29, "PBEsol": 0.25, "RPBE": 0.3}, "activation_over_the_host's_own_atom_eV": {"r²SCAN": -0.46, "PBEsol": -0.42, "RPBE": -0.41}, "barrier_of_the_host's_own_atom_eV": {"r²SCAN": 1.4, "PBEsol": 1.41, "RPBE": 1.25}, "vacancy's_formation_energy_with_no_guest_eV": {"r²SCAN": 3.11, "PBEsol": 3.57, "RPBE": 2.77}, "log10_of_the_hop's_rate_per_s": {"100 °C": {"r²SCAN": -3.7, "PBEsol": -4.0, "RPBE": -2.4, "spread": 1.6}, "400 °C": {"r²SCAN": 4.0, "PBEsol": 3.8, "RPBE": 4.6, "spread": 0.8}}, "in_r²SCAN": {"with_no_vacancy": {"distance_from_the_site_Å": 0.3, "neighbours": {"N": {"count": 5, "shortest_Å": 1.97, "mean_Å": 2.17}, "Si": {"count": 1, "shortest_Å": 2.93, "mean_Å": 2.93}, "Ti": {"count": 9, "shortest_Å": 2.57, "mean_Å": 3.0}}, "charge_e": 0.81, "volume_Å³": 15.3, "moment_μB": 0.0}, "at_the_start": {"neighbours": {"N": {"count": 4, "shortest_Å": 1.94, "mean_Å": 2.13}, "Ti": {"count": 7, "shortest_Å": 2.69, "mean_Å": 2.84}}, "charge_e": 0.67, "volume_Å³": 16.5, "moment_μB": 0.0, "cell's_moment_μB": 0.4, "atoms_near": "N -1.17 -0.83 1.30; N -1.21 0.79 -1.31; N 1.91 -0.46 0.26; N 0.48 2.11 1.56; Ti -1.02 -2.49 0.00; Ti 1.45 -2.09 -0.91; Ti -0.18 -0.52 -2.66; Ti -2.71 -0.23 0.06; Ti 2.49 0.71 -1.27; Ti 0.02 2.31 -1.90; N 1.78 -0.79 -2.48; Ti -1.02 0.50 2.96; N 1.79 2.56 -1.03; N -0.59 -2.54 -2.10; Si 1.63 3.01 0.62; Si -1.02 3.01 1.58; N -2.35 1.91 1.88; N -1.24 3.38 -0.07"}, "at_the_top": {"neighbours": {"N": {"count": 3, "shortest_Å": 1.86, "mean_Å": 2.02}, "Ti": {"count": 8, "mean_Å": 3.07}}, "charge_e": 0.7, "volume_Å³": 18.3, "moment_μB": 0.5, "cell's_moment_μB": 0.1, "moment's_size_in_each_method_μB": {"r²SCAN": 0.5, "PBEsol": 0.0, "RPBE": 0.3}, "atoms_near": "N 1.56 -0.95 -0.38; N -1.72 -0.91 0.53; N -0.12 2.03 0.76; N -1.43 0.58 -2.20; Ti 1.98 0.54 -1.87; Ti -1.62 0.28 2.32; Ti 2.81 0.03 0.75; Ti 0.93 -2.33 -1.60; Ti -1.55 -2.57 -0.63; Si 1.08 2.88 -0.15; Ti 1.03 1.63 2.45; N 1.24 2.42 -1.79; N 1.98 -0.47 2.63; N -0.77 -1.47 2.91; Ti -3.36 -0.37 -0.32; Si -1.66 2.85 0.89; N 1.20 -0.91 -3.07; Ti -0.50 2.16 -2.72; N -2.93 1.68 1.23; Ti -0.76 -0.77 -3.43"}, "moving_most_across_the_top": "the guest", "at_the_end": {"neighbours": {"N": {"count": 4, "shortest_Å": 2.02, "mean_Å": 2.07}, "Si": {"count": 1, "shortest_Å": 2.47, "mean_Å": 2.47}, "Ti": {"count": 8, "shortest_Å": 2.7, "mean_Å": 2.95}}, "charge_e": 0.59, "volume_Å³": 15.8, "moment_μB": 0.0, "cell's_moment_μB": 0.6}, "jump_Å": 2.48, "neighbours_left_behind": 6, "other_atoms_that_moved_over_1_Å": [], "band": [[0.0, 0.0], [0.3, 0.42], [0.9, 1.27], [1.2, 1.22], [1.3, 1.18], [1.9, 0.91], [2.3, -1.4], [2.5, -2.34], [2.5, -2.38], [2.5, -2.37]], "other_bands'_tops_eV": ["1.32"], "moved_with_spin": false, "rise_in_the_cell's_pressure_from_start_to_top_GPa": 0.38, "estimated_change_at_a_relaxed_volume_eV": {"barrier": 0.0}}}, {"hop": 2, "cell": 1, "between_sites_of": "Ti", "barrier_eV": {"r²SCAN": 1.46, "PBEsol": 1.62, "RPBE": 1.31}, "end_over_start_eV": {"r²SCAN": -0.94, "PBEsol": -0.98, "RPBE": -0.75}, "substitution_energy_eV": {"r²SCAN": 2.94, "PBEsol": 2.88, "RPBE": 2.87}, "binding_to_the_vacancy_eV": {"r²SCAN": 0.79, "PBEsol": 0.93, "RPBE": 0.93}, "activation_over_the_host's_own_atom_eV": {"r²SCAN": -0.51, "PBEsol": -0.47, "RPBE": -0.63}, "barrier_of_the_host's_own_atom_eV": {"r²SCAN": 1.17, "PBEsol": 1.16, "RPBE": 1.02}, "log10_of_the_hop's_rate_per_s": {"100 °C": {"r²SCAN": -6.8, "PBEsol": -9.0, "RPBE": -4.8, "spread": 4.2}, "400 °C": {"r²SCAN": 2.2, "PBEsol": 1.0, "RPBE": 3.3, "spread": 2.3}}, "in_r²SCAN": {"with_no_vacancy": {"distance_from_the_site_Å": 0.6, "neighbours": {"N": {"count": 4, "shortest_Å": 1.96, "mean_Å": 2.07}, "Ti": {"count": 8, "shortest_Å": 2.53, "mean_Å": 2.88}}, "charge_e": 0.65, "volume_Å³": 17.1, "moment_μB": 0.0, "cell's_moment_μB": 0.2}, "at_the_start": {"neighbours": {"N": {"count": 3, "shortest_Å": 1.87, "mean_Å": 1.9}, "Si": {"count": 1, "shortest_Å": 2.61, "mean_Å": 2.61}, "Ti": {"count": 7, "shortest_Å": 2.61, "mean_Å": 2.97}}, "charge_e": 0.82, "volume_Å³": 16.5, "moment_μB": 0.0, "atoms_near": "N 0.18 1.13 -1.48; N -1.03 1.15 1.07; N 0.26 -1.92 0.10; Ti 1.82 -1.26 1.37; Si 2.50 0.51 -0.52; Ti -1.38 -2.01 -1.01; Ti -0.81 2.63 -0.51; Ti -1.34 -0.28 2.60; Ti -1.48 0.50 -2.50; N 0.30 -1.35 2.66; N 2.88 0.72 1.21; N -0.72 -1.42 -2.87; N -2.54 1.79 -1.21; N 0.93 3.18 0.66; Ti -0.17 2.57 2.25; Ti -3.11 1.31 0.70; N -2.95 -0.82 -1.69"}, "at_the_top": {"neighbours": {"N": {"count": 4, "shortest_Å": 2.02, "mean_Å": 2.16}, "Si": {"count": 1, "shortest_Å": 2.41, "mean_Å": 2.41}, "Ti": {"count": 6, "shortest_Å": 2.69, "mean_Å": 2.94}}, "charge_e": 0.6, "volume_Å³": 17.5, "moment_μB": 0.0, "atoms_near": "N 0.16 1.94 -0.53; N -0.07 -1.76 1.09; N -0.75 -1.27 -1.56; N -1.04 0.99 1.94; Si 2.35 0.47 0.29; Ti -1.68 -2.10 0.08; Ti 1.19 1.61 -2.07; Ti -1.06 2.58 0.75; Ti 1.46 -1.10 2.24; Ti -1.60 1.86 -1.88; Ti 0.33 -0.72 -3.13; N -2.74 1.89 -0.14; N -3.26 -0.82 -0.53; N 2.62 0.72 2.07; N 2.35 -0.15 -2.65; N -0.41 1.15 -3.38"}, "moving_most_across_the_top": "the guest", "at_the_end": {"neighbours": {"N": {"count": 5, "shortest_Å": 2.06, "mean_Å": 2.19}, "Si": {"count": 1, "shortest_Å": 2.44, "mean_Å": 2.44}, "Ti": {"count": 10, "shortest_Å": 2.82, "mean_Å": 2.98}}, "charge_e": 0.56, "volume_Å³": 15.5, "moment_μB": 0.0, "cell's_moment_μB": 0.8}, "jump_Å": 2.17, "neighbours_left_behind": 5, "other_atoms_that_moved_over_1_Å": [], "band": [[0.0, 0.0], [0.1, 0.56], [0.2, 0.4], [0.3, 0.8], [1.0, 1.43], [1.5, 0.84], [1.8, 0.42], [2.2, -0.59], [2.1, -0.75], [2.2, -0.96]], "other_bands'_tops_eV": ["2.02 (unfinished)"], "moved_with_spin": false, "rise_in_the_cell's_pressure_from_start_to_top_GPa": 0.95, "estimated_change_at_a_relaxed_volume_eV": {"barrier": -0.03}}}, {"hop": 3, "cell": 2, "between_sites_of": "Ti", "no_binding": "The guest's places with and without the vacancy are 1.8 Å apart, so the difference between two sites would count as binding.", "doubts": ["At the start, the guest lies over 1 Å from its place in the hop of the host's own atom."], "barrier_eV": {"r²SCAN": 1.13, "PBEsol": 1.03, "RPBE": 1.2}, "end_over_start_eV": {"r²SCAN": -0.84, "PBEsol": -0.93, "RPBE": -0.69}, "substitution_energy_eV": {"r²SCAN": 3.87, "PBEsol": 3.57, "RPBE": 3.58}, "barrier_of_the_host's_own_atom_eV": {"r²SCAN": 0.87, "PBEsol": 0.89, "RPBE": 0.82}, "vacancy's_formation_energy_with_no_guest_eV": {"r²SCAN": 3.94, "PBEsol": 4.28, "RPBE": 3.41}, "log10_of_the_hop's_rate_per_s": {"100 °C": {"r²SCAN": -2.4, "PBEsol": -1.0, "RPBE": -3.4, "spread": 2.4}, "400 °C": {"r²SCAN": 4.6, "PBEsol": 5.5, "RPBE": 4.1, "spread": 1.4}}, "in_r²SCAN": {"with_no_vacancy": {"distance_from_the_site_Å": 0.2, "neighbours": {"N": {"count": 6, "shortest_Å": 2.06, "mean_Å": 2.17}, "Ti": {"count": 7, "shortest_Å": 2.61, "mean_Å": 2.9}}, "charge_e": 1.33, "volume_Å³": 13.4, "moment_μB": 0.0}, "at_the_start": {"neighbours": {"N": {"count": 4, "shortest_Å": 1.84, "mean_Å": 1.93}, "Ti": {"count": 6, "shortest_Å": 2.63, "mean_Å": 3.07}}, "charge_e": 1.65, "volume_Å³": 14.8, "moment_μB": 0.0, "atoms_near": "N 0.69 0.80 1.50; N -1.64 0.77 -0.69; N 0.78 -0.13 -1.80; N -0.56 -1.86 0.37; Ti -2.34 -1.07 -0.53; Ti 0.29 -2.28 -1.51; Ti -0.89 0.23 -2.72; Si -1.55 -2.09 1.94; Ti 2.46 1.62 1.38; N 3.24 0.63 -0.17; N -1.55 -1.64 -2.41; N 2.25 -2.34 -1.02; N -0.79 2.96 1.53; Ti 2.68 -0.64 -2.06; Ti -0.61 1.65 2.97; N -2.97 -1.30 1.38"}, "at_the_top": {"neighbours": {"N": {"count": 4, "shortest_Å": 1.87, "mean_Å": 2.1}, "Ti": {"count": 7, "shortest_Å": 2.6, "mean_Å": 3.01}}, "charge_e": 1.2, "volume_Å³": 17.2, "moment_μB": 0.3, "cell's_moment_μB": 0.2, "moment's_size_in_each_method_μB": {"r²SCAN": 0.3, "PBEsol": 0.0, "RPBE": 0.0}, "atoms_near": "N -0.30 0.87 1.64; N 2.03 0.60 0.00; N -0.18 -0.57 -2.06; N -1.38 -1.76 0.41; Ti 1.76 -0.45 -1.86; Ti 1.47 1.68 1.60; N -2.63 0.58 -0.84; N 1.33 -2.47 -0.89; Ti 1.53 2.28 -1.26; Ti -0.51 -2.50 -1.63; Ti 2.77 -1.34 0.51; N 1.58 -2.10 1.75; Ti -1.84 0.10 -2.67; Ti -3.10 -1.14 -0.43; N 1.09 3.24 0.41"}, "moving_most_across_the_top": "the guest", "at_the_end": {"neighbours": {"N": {"count": 6, "shortest_Å": 1.85, "mean_Å": 2.11}, "Ti": {"count": 5, "shortest_Å": 2.66, "mean_Å": 2.92}}, "charge_e": 1.78, "volume_Å³": 12.3, "moment_μB": 0.0, "cell's_moment_μB": 0.6}, "jump_Å": 1.58, "neighbours_left_behind": 4, "other_atoms_that_moved_over_1_Å": [], "band": [[0.0, 0.0], [0.1, 0.11], [0.3, 0.18], [0.6, 0.66], [1.0, 1.13], [1.2, 0.66], [1.5, -0.48], [1.6, -0.86], [1.6, -0.89]], "moved_with_spin": false, "rise_in_the_cell's_pressure_from_start_to_top_GPa": -0.71, "estimated_change_at_a_relaxed_volume_eV": {"barrier": -0.01}}}, {"hop": 4, "cell": 3, "between_sites_of": "Ti", "doubts": ["Some of these results are doubtful; see the notes after them."], "barrier_eV": {"r²SCAN": 2.74, "PBEsol": 2.57, "RPBE": 2.44}, "end_over_start_eV": {"r²SCAN": 0.62, "PBEsol": 0.11, "RPBE": 0.37}, "substitution_energy_eV": {"r²SCAN": 2.04, "PBEsol": 2.07, "RPBE": 2.01}, "binding_to_the_vacancy_eV": {"r²SCAN": -0.19, "PBEsol": -0.26, "RPBE": -0.09}, "activation_over_the_host's_own_atom_eV": {"r²SCAN": 2.2, "PBEsol": 2.14, "RPBE": 1.86}, "barrier_of_the_host's_own_atom_eV": {"r²SCAN": 0.74, "PBEsol": 0.69, "RPBE": 0.67}, "vacancy's_formation_energy_with_no_guest_eV": {"r²SCAN": 3.92, "PBEsol": 4.15, "RPBE": 3.42}, "log10_of_the_hop's_rate_per_s": {"100 °C": {"r²SCAN": -24.2, "PBEsol": -21.8, "RPBE": -20.1, "spread": 4.1}, "400 °C": {"r²SCAN": -7.4, "PBEsol": -6.1, "RPBE": -5.1, "spread": 2.3}}, "in_r²SCAN": {"with_no_vacancy": {"distance_from_the_site_Å": 0.6, "neighbours": {"N": {"count": 3, "shortest_Å": 2.13, "mean_Å": 2.2}, "Si": {"count": 3, "shortest_Å": 2.5, "mean_Å": 2.68}, "Ti": {"count": 7, "shortest_Å": 2.66, "mean_Å": 3.15}}, "charge_e": 0.2, "volume_Å³": 18.6, "moment_μB": 0.0}, "at_the_start": {"neighbours": {"N": {"count": 3, "shortest_Å": 2.02, "mean_Å": 2.15}, "Si": {"count": 3, "shortest_Å": 2.5, "mean_Å": 2.69}, "Ti": {"count": 5, "shortest_Å": 2.71, "mean_Å": 2.97}}, "charge_e": 0.34, "volume_Å³": 18.4, "moment_μB": 0.0, "atoms_near": "N 0.04 -1.50 1.35; N 2.21 -0.04 0.14; N -2.20 -0.30 0.10; Si -0.23 0.68 -2.39; Si -0.95 2.29 -0.63; Ti 1.82 -1.42 -1.42; Ti -1.66 -1.47 -1.59; Ti 2.17 1.42 -1.34; Si -0.07 -2.97 0.46; Ti 2.02 -1.65 1.51; N 0.99 2.12 2.14; N -1.99 0.28 -2.64; N 1.60 -3.02 -0.07; Ti 2.75 1.41 1.63; Si -3.06 -1.15 1.34"}, "at_the_top": {"neighbours": {"N": {"count": 3, "shortest_Å": 1.83, "mean_Å": 1.89}, "Si": {"count": 1, "shortest_Å": 2.83, "mean_Å": 2.83}, "Ti": {"count": 4, "shortest_Å": 2.76, "mean_Å": 3.11}}, "charge_e": 1.43, "volume_Å³": 19.7, "moment_μB": 1.2, "cell's_moment_μB": 1.2, "moment's_size_in_each_method_μB": {"r²SCAN": 1.2, "PBEsol": 0.3, "RPBE": 0.9}, "atoms_near": "N 0.09 1.22 1.37; N 0.93 -1.12 -1.19; N -1.89 -0.42 0.28; Ti -2.06 1.40 1.19; Si -2.34 -0.86 -1.33; Ti -0.04 2.87 0.12; N -0.40 -1.61 2.50; N -1.58 -0.04 -2.58; N 1.83 2.34 -0.55; Ti -2.22 -1.90 1.73; Ti 3.02 -1.30 -0.96; Si 0.80 -2.60 -2.09"}, "moving_most_across_the_top": "the guest", "at_the_end": {"neighbours": {"N": {"count": 4, "shortest_Å": 1.87, "mean_Å": 1.92}, "Ti": {"count": 5, "shortest_Å": 2.79, "mean_Å": 3.13}}, "charge_e": 1.7, "volume_Å³": 15.7, "moment_μB": 0.0}, "jump_Å": 3.56, "neighbours_left_behind": 9, "other_atoms_that_moved_over_1_Å": [], "band": [[0.0, 0.0], [0.3, 0.45], [1.1, 1.22], [1.6, 1.29], [2.0, 1.93], [2.0, 2.32], [2.1, 2.49], [2.2, 2.34], [2.7], [3.5, 0.7], [3.6, 0.48]], "other_bands'_tops_eV": ["2.78"], "moved_with_spin": false, "rise_in_the_cell's_pressure_from_start_to_top_GPa": 1.45, "estimated_change_at_a_relaxed_volume_eV": {"barrier": -0.06}}, "notes_on_the_results": {"doubts": ["The single points' electronic states put r²SCAN's barrier about 0.1 eV lower than those in which the atoms were moved.", "For the host's own atom: The motion across the top is chiefly that of other atoms, so the barrier of the hopping atom's own step may differ."]}}], "run_times": ["r²SCAN relaxations and elastic bands in our DFT code, for a hop into a vacancy, 4 runs (119 atoms): 31 to 42 s each on one H200.", "searches for lower electronic states, and single points in r²SCAN, PBEsol and RPBE, in our DFT code, 6 runs (119 to 120 atoms): 40 to 140 s each on one H200.", "a search for paths on the learned potential PET-MAD-S 1.6, 4 runs (119 atoms): 785 to 1,046 s each on 4 vCPUs (AMD EPYC, Intel Xeon).", "r²SCAN relaxations and elastic bands in our DFT code, for a hop into a vacancy, 4 runs (119 atoms): 53 to 119 s each on one H100.", "searches for lower electronic states, and single points in r²SCAN, PBEsol and RPBE, in our DFT code, 10 runs (119 to 120 atoms): 33 to 162 s each on one H100.", "r²SCAN relaxations in our DFT code, of a guest on the host's site, 4 runs (120 atoms): 135 to 250 s each on 8 vCPUs (AMD EPYC 9755).", "r²SCAN relaxation of an element's crystal in our DFT code, 2 runs (2 atoms): 12 to 13 s each on 8 vCPUs (AMD EPYC).", "PBEsol relaxation of an element's crystal in our DFT code, 2 runs (2 atoms): 8 to 9 s each on 8 vCPUs (AMD EPYC).", "RPBE relaxation of an element's crystal in our DFT code, 2 runs (2 atoms): 8 to 10 s each on 8 vCPUs (AMD EPYC)."]}